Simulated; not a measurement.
{"formula": "Cu2SnS3", "space_group": "Cc", "property": "point defect", "of": {"defect": "Al on Sn's site"}, "method": {"name": "HSE06 supercell at one k-point, with the atoms held where r²SCAN left them after a search in PBEsol, and corrected for its size", "program": "VASP 6.6.1, with our DFT code for the band gap and the permittivities, our DFT code for the step to the valence-band top, and pydefect 0.10.1 for the correction", "known_error": "Any check of this hybrid's levels against measurement, here or in the notes, used r²SCAN's step from the supercell's highest filled level to the valence-band top. None was repeated with the hybrid's own step, which is used here. That step is calculated in our DFT code, and is taken to be the same in VASP."}, "notes": ["The values leave out spin–orbit coupling.", "The remaining notes are on the crystal's structure and ground state.", "r²SCAN puts Cu's and Ag's filled d levels too high, so such a compound's gap is typically 0.6 to 1.1 eV too narrow, and can close."], "caution": "Some of these results are doubtful; see the notes after them.", "values": {"host_band_gap_eV": 0.57, "stable_charges": [0, -1], "further_charges_may_be_stable": true, "transition_levels": [{"charges": "0/-1", "above_valence_band_eV": null, "below_conduction_band_eV": null}]}, "structure": {"cell": {"a": 6.642, "b": 11.502, "c": 6.665, "beta": 109.64}, "sites": [["Cu", "4a", 0, 0.0819, 0], ["Cu", "4a", 0.0098, 0.2477, 0.4995], ["Sn", "4a", 0.0211, 0.4072, 0.0168], ["S", "4a", 0.371, 0.0904, 0.1171], ["S", "4a", 0.3756, 0.2606, 0.6352], ["S", "4a", 0.4062, 0.4155, 0.1353]], "relaxed_in": "r²SCAN", "starting_structure": "a measured one from the Crystallography Open Database"}, "ground_state": {"method": "r²SCAN", "program": "our DFT code", "energy_above_hull_meV_per_atom": 19, "magnetic_order": "none"}, "notes_on_the_results": {"notes": ["Charges from +1 to −1 were calculated, in a supercell of 48 atoms whose images lie 10.2 Å apart. There, at one mean-value k-point, away from Γ, VASP relaxed six defect structures with PBEsol, and then, with r²SCAN, the best at each charge that the defect held. A relaxation stops, often at its first step in the second functional, once it is predicted to gain under 4 meV more in the first or 8 meV in the second, and that gain is counted. One that runs out of steps may have up to 50 meV left. The size correction (after Kumagai and Oba) uses a static permittivity of 13.9 to 14.7 by axis, from our DFT code's perturbation theory with r²SCAN. That functional gives this crystal next to no gap, so the permittivity is a rough one, from a coarse k-mesh that avoids the points of high symmetry.", "VASP then ran HSE06 on two of the defect's structures and on the perfect cell, with the atoms held. Those are the states that were stable in r²SCAN or might become so, and the hybrid hasn't tested any other charge. The valence-band top is the perfect cell's highest level, moved by HSE06's own step from its k-point to the true top, and the gap of 0.6 eV is HSE06's by our DFT code. The step from the perfect cell's highest filled level to the valence-band top is 0.11 eV, by two HSE06 runs in our DFT code on r²SCAN's structures: the perfect supercell at its one k-point, and the crystal's own cell on a k-mesh. Having only one k-point shifts that level, usually downwards through the exact exchange, and counting the step from it cancels that error.", "As the Fermi level rises through the gap, the defect's charge goes from 0 to −1. (0/−1) isn't settled: at a charge of 0, no state was found that holds its hole, but with a calculated band mass of 2.7 free-electron masses that would be bound too tightly for a hydrogen-like model. It isn't known whether the defect can turn positive.", "Counting from the valence-band top, the study from r²SCAN's energies, in the same gap, has (0/−1) not settled.", "At a charge of −1, it has 4 S at 2.23 to 2.34 Å, where Sn had 4 S at 2.41 to 2.52 Å.", "In HSE06 some of the charge is in a band at a charge of 0, so that state is left out.", "These further numbers aren't settled. A state at a charge of 0 isn't counted, since some of the charge is in a band. If it is counted, then by HSE06's own states, at 0 and −1, (0/−1) lies 0.16 eV above the valence-band top. The energy of so spread a hole depends on the cell. At its one k-point, the perfect crystal's highest filled level lies 0.11 eV below the valence-band top, and the hole gains up to 0.14 eV by exchange with itself.", "With so narrow a gap in r²SCAN the bands are far from parabolic, so the band mass is rough, and so is a shallow level's depth. Only the nearest neighbours are listed, so longer bonds may be left out."]}, "run_times": {"this_property": ["Our DFT code, r²SCAN single point, 2 runs (12 atoms): 12 s (36 k-points) and 23 s (180 k-points) on 4 vCPUs (AMD EPYC).", "Our DFT code, HSE06 single point with band energies, 2 runs (12 atoms, 4×4×4 k-mesh): 2.0 min (bands at 4 k-points) and 2.3 min (bands at 5 k-points) on 16 vCPUs (AMD EPYC).", "Our DFT code, HSE06 single point (12 atoms, 4×4×4 k-mesh): 76 s on 16 vCPUs (AMD EPYC).", "Our DFT code, r²SCAN single point with band energies (12 atoms, 84 k-points, bands at 4 k-points): 12 s on 4 vCPUs (AMD EPYC).", "Our DFT code, r²SCAN DFPT permittivity and Born charges with their ground state (12 atoms, 36 k-points): 3.0 min on 16 vCPUs (AMD EPYC).", "Our DFT code, r²SCAN DFPT Γ-point phonons with their ground state (12 atoms, 36 k-points): 22 min on 16 vCPUs (AMD EPYC).", "pydefect, finite-size charge corrections, 6 runs: 2 to 3 s each on 4 vCPUs, summing to 13 s.", "Our DFT code, HSE06 single point of the perfect supercell for the step to the valence-band top (48 atoms, 1 k-point): 21 s on 16 vCPUs (Intel Xeon).", "Our DFT code, HSE06 single point with band edges for the step to the valence-band top (12 atoms, 100 k-points): 23 s on 16 vCPUs (Intel Xeon).", "Its runs, timed or not, include those on the perfect crystal, and the semilocal search for the defect's structures."]}}